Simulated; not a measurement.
{"film": "amorphous Nb₂O₅", "guest": "Zn", "method": "Plane-wave PAW DFT in our DFT code, at Γ, in fixed periodic cells with one added atom of the guest. Many starts were proposed by a learned potential, and r²SCAN found every structure here, with a cutoff of 330 eV, coarse grids and a held total spin. Energies are single points at those structures, with a free spin and the program's search for lower electronic states, in r²SCAN, r²SCAN+rVV10 and PBEsol at 570 eV, and in HSE06 and DD-PBE0 at 510 eV. (The cutoffs are smooth, and the program's warnings quote their upper ends, 10% higher.) Another method may prefer another site, spin or path than r²SCAN's. DD-PBE0 is PBE0 with 1/ε∞ of exact exchange, here 0.21. A full shell with a wide gap was tested for a magnetic state only in r²SCAN. There is no spin–orbit coupling, and no thermal or zero-point term. A cell's highest filled and lowest empty Kohn–Sham levels are given where they lie at the guest, shifted for its images, which can put them outside the gap.", "cells": "The film is modelled by 6 periodic cells, with no surface, which were chosen from 8 for a low energy and a wide gap. First the learned potential PET-MAD-S 1.6 quenched them from the melt at a median rate of about 60 K/ps, with springs to keep hot anions from pairing. r²SCAN, in an earlier build of our DFT code, then aged each by keeping whichever of over 100 local disturbances lowered it, and r²SCAN+rVV10 relaxed it to zero stress. This record uses 2 of them.", "check_against_measurements": "We found no measured energy of solution or charge level to check these against. Ten ions' bonds in silica, two silicate glasses and As₂Se₃ were a mean of 3.7% from those in X-ray absorption, and mostly too long, which missed our mark of 3%. The measured ions have compensating charges nearby, which these lack, and six are in a glass of another composition.", "known_errors": "Cells scatter by a median 0.14 eV, and in 10 trials another seed's first search moved the stablest energy by a mean of 0.15 eV (each about 6% of a typical one), and at worst by 0.65 eV. In cells four times as large, 9 energies at charge +1 moved by a mean of 0.02 eV (about 1%), 16 at +2 by 0.10 eV (2%), and 10 at higher charges by 0.25 eV (5%), and at worst by 0.53 eV. About a tenth of charged sites have a potential that is centred away from the guest, and can be further off. VASP's r²SCAN, at the same structures, differed from 21 energies of solution by a mean of 0.04 eV (1.5%). A search twice as hard found a site over 0.1 eV lower for 16 of 81 charges, and ended that much higher for 3. Real films have rarer and deeper sites, and other defects, than a few small cells do, and their density may differ.", "film_alone": {"atoms_in_a_cell": {"Nb": 30, "O": 75}, "density_g_per_cm3": 4.68, "r²SCAN_permittivity_at_Γ_as_a_median_of_three_cells": {"static": 28.26, "optical": 4.8}, "gap_at_Γ_eV": {"r²SCAN": 3.12, "r²SCAN+rVV10": 3.12, "PBEsol": 2.72, "HSE06": 4.12, "DD-PBE0": 4.53}}, "definitions": "An energy of solution is that of moving one atom from its own crystal (hcp Zn, relaxed in each semilocal method on a dense mesh), or from the vacuum, to the lowest site found in a cell. Any electrons go to or from the middle of that method's gap. A real contact sets another Fermi level, and each eV higher adds the charge × 1 eV, so a negative energy needn't mean that the metal dissolves. A charge is the whole cell's, and needn't be the guest's oxidation state. Its images are corrected by Kumagai and Oba's scheme. Charges from 0 to +2 were tried. A learned potential relaxed over 100 starts in a cell, in its voids and its bonds, and at each charge r²SCAN relaxed the lowest few and some others. In cell 1 r²SCAN also started from low sites found there for Au, Ru and Fe. In cell 2 r²SCAN also started from low sites found there for W, Mo and Co. The guest replaces no atom, so a slow reaction with the film could end lower. A charge has values only if r²SCAN leaves no loose electron, hole or spin in the film in at least half of the cells, though the film's own bonds may take up or give a pair of electrons. A level under 0 or over the gap lies in a band. Two of the film's atoms count as bonded up to 0.33 Å over their covalent radii's sum, unless both are Si, Ge, B or P and they share two or more N, O or C neighbours. A bond is listed as broken or made only if their distance also changes by over 0.5 Å, and a metal's contacts with metals, Si or Ge aren't listed.", "stablest_charge_at_mid-gap": {"r²SCAN": "+2", "r²SCAN+rVV10": "+2", "PBEsol": "+2", "HSE06": "+2", "DD-PBE0": "+2"}, "its_mean_energy_of_solution_eV": {"from_its_crystal": {"r²SCAN": -2.63, "r²SCAN+rVV10": -2.74, "PBEsol": -2.15}, "from_the_free_atom": {"r²SCAN": -4.1, "r²SCAN+rVV10": -4.42, "PBEsol": -3.73, "HSE06": -4.09, "DD-PBE0": -3.95}}, "methods_agree_on": {"the_sign_from_its_crystal": true, "the_sign_from_the_free_atom": true}, "by_charge": {"+2": {"mean_from_its_crystal_eV": {"r²SCAN": -2.63, "r²SCAN+rVV10": -2.74, "PBEsol": -2.15}, "mean_from_the_free_atom_eV": {"r²SCAN": -4.1, "r²SCAN+rVV10": -4.42, "PBEsol": -3.73, "HSE06": -4.09, "DD-PBE0": -3.95}, "r²SCAN_lowest_sites": {"cell 1": {"from_its_crystal_eV": -2.59, "charge_correction_in_that_eV": 0.13, "film's_bonds_changed": {"broken": {"Nb–O": 2}, "made": {"Nb–O": 2}}, "neighbours_Å": "O 2.01, O 2.04, O 2.14, O 2.18, O 2.26, O 2.27", "guest's_Bader_charge_e": 1.43, "cell's_moment_μB": 0, "atoms_within_3.6_Å_of_the_guest_xyz": "O -2.00 0.09 -0.16; O 0.62 -1.66 1.00; O 1.93 0.81 0.45; O -0.36 1.54 1.50; O 0.19 1.00 -2.01; O 0.52 -1.57 -1.55; O 1.30 -0.04 2.90; O -1.39 2.82 -0.54; Nb -2.51 1.89 0.69; Nb 1.24 1.99 2.22; Nb 1.00 -0.37 -3.09; Nb 3.32 0.14 -0.50; Nb 1.48 -3.10 -0.36; O 2.87 -1.88 -0.48; O 2.63 0.13 -2.29; Nb -3.23 -1.30 0.53; O -1.21 -0.73 -3.27; Nb -0.15 2.99 -1.94"}, "cell 2": {"from_its_crystal_eV": -2.67, "charge_correction_in_that_eV": 0.14, "film's_bonds_changed": {"broken": {"Nb–O": 1}}, "neighbours_Å": "O 1.92, O 1.93, O 1.94, O 2.08", "guest's_Bader_charge_e": 1.4, "cell's_moment_μB": 0, "atoms_within_3.6_Å_of_the_guest_xyz": "O 1.28 -1.42 0.18; O -0.24 1.56 1.10; O -0.91 -0.05 -1.71; O -0.84 -0.90 1.67; O -3.02 0.15 0.35; Nb -0.83 0.77 2.93; Nb -2.82 -0.26 -1.51; O 1.41 1.54 -2.69; O 0.07 3.24 -1.18; Nb -0.84 -2.73 1.95; Nb 2.53 -2.08 1.26; Nb 0.41 3.42 0.80; Nb 0.28 -0.08 -3.53; O -2.65 -2.15 -0.96"}}}}, "charges_with_no_value": {"0": "In r²SCAN an electron lies in the film, away from the guest, in most or all of the cells.", "+1": "In r²SCAN an electron lies in the film, away from the guest, in most or all of the cells."}, "run_times": ["the guest's starting places, by geometry alone, 2 runs: 11 to 25 s each on 4 vCPUs (Intel Xeon).", "relaxations with a learned potential, and not DFT, 12 runs (106 atoms): 6 to 22 s each on one shared H100.", "relaxations at each charge, in r²SCAN at the searches' cutoff, in our DFT code, 2 runs (106 atoms): 937 to 1,084 s each on 8 vCPUs (AMD EPYC, Intel Xeon).", "relaxations at each charge, in r²SCAN at the searches' cutoff, in our DFT code, 3 runs (106 atoms): 2 to 334 s each on 4 vCPUs (AMD EPYC 9755).", "single points in r²SCAN, then r²SCAN+rVV10, then PBEsol, with the search for lower states, in our DFT code, 4 runs (105 to 106 atoms): 90 to 131 s each on 8 vCPUs (AMD EPYC, Intel Xeon).", "single points in HSE06, then DD-PBE0, with the search for lower states, in our DFT code, 2 runs (105 atoms): 14 to 19 s each on one H200.", "relaxations of the film with the guest taken out, in r²SCAN at the searches' cutoff, in our DFT code, 3 runs (105 atoms): 64 to 215 s each on 4 vCPUs (AMD EPYC 9755).", "single points in r²SCAN, with the search for lower states, in our DFT code, 2 runs (105 atoms): 87 to 93 s each on 8 vCPUs (AMD EPYC 9755).", "single points in HSE06, then DD-PBE0, with the search for lower states, in our DFT code, 2 runs (106 atoms): 18 to 19 s each on one H100.", "the free atom in r²SCAN, in our DFT code (1 atoms): 19 s on 8 vCPUs (AMD EPYC).", "the free atom in r²SCAN+rVV10, in our DFT code (1 atoms): 18 s on 8 vCPUs (AMD EPYC).", "the free atom in PBEsol, in our DFT code (1 atoms): 8 s on 8 vCPUs (AMD EPYC).", "the free atom in HSE06, in our DFT code (1 atoms): 29 s on 8 vCPUs (AMD EPYC).", "the free atom in DD-PBE0, in our DFT code (1 atoms): 35 s on 8 vCPUs (AMD EPYC).", "the guest's own crystal, relaxed in r²SCAN, in our DFT code (2 atoms): 11 s on 8 vCPUs (AMD EPYC).", "the guest's own crystal, relaxed in r²SCAN+rVV10, in our DFT code (2 atoms): 12 s on 8 vCPUs (AMD EPYC).", "the guest's own crystal, relaxed in PBEsol, in our DFT code (2 atoms): 8 s on 8 vCPUs (AMD EPYC)."]}